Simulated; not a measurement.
{"formula": "AgBiCr2O8", "space_group": "P-3m1", "property": "lattice thermal conductivity", "of": {"temperature_K": 300}, "method": {"name": "harmonic phonons by finite displacements in r²SCAN", "program": "Our DFT code for the forces and phonopy 4.13 for the interpolation, with our own scripts for the force constants and sums", "known_error": "In our tests of r²SCAN, 11 of 136 crystals with a measured structure had an imaginary mode, and in 7 crystals whose lowest mode was at 20i to 73i cm⁻¹, VASP's lay within 9 cm⁻¹ of it."}, "notes": ["The vibrations are calculated without spin–orbit coupling, which can shift them with such heavy atoms.", "The remaining notes are on the crystal's structure and ground state.", "The gap in r²SCAN is typically 20 to 30% too narrow, by our tests.", "With spin–orbit coupling a gap in r²SCAN is usually too narrow, so it needn't be nearer the real one than the gap without."], "caution": "Some of these results are doubtful; see the notes after them.", "values": {"conductivity_W_per_m_K": null}, "structure": {"cell": {"a": 5.76, "c": 6.642}, "sites": [["Ag", "1a", 0, 0, 0], ["Bi", "1b", 0, 0, 0.5], ["Cr", "2d", "1/3", "2/3", 0.1905], ["O", "2d", "1/3", "2/3", 0.9528], ["O", "6i", 0.1745, 0.8255, 0.2702]], "relaxed_in": "r²SCAN", "starting_structure": "a calculated one from the Alexandria database"}, "ground_state": {"method": "r²SCAN", "program": "our DFT code", "energy_above_hull_meV_per_atom": 53, "magnetic_order": "none"}, "notes_on_the_results": {"notes": ["No conductivity was calculated, since the Boltzmann equation needs every phonon to be real.", "There are imaginary modes at 4 of the 4 wavevectors that were calculated. The lowest calculated mode is 56i cm⁻¹ at A. It has 95% of its kinetic energy on O. O moves furthest. So the crystal would distort at 0 K, unless zero-point motion prevents it. Heat can make such a structure stable, which harmonic phonons can't show.", "The remaining notes are on the crystal's structure and ground state.", "The crystal lies 53 meV per atom above another structure of this formula, a measured one (COD 2105338) in space group I-4."]}, "run_times": {"this_property": ["Our DFT code, r²SCAN single point (12 atoms, 144 k-points): 17 s on 4 vCPUs (Intel Xeon).", "Our DFT code, r²SCAN single point, 41 runs: from 7 s (12 atoms, 144 k-points) to 33 s (24 atoms, 72 k-points) on 16 vCPUs, summing to 11 min.", "Our DFT code, r²SCAN DFPT permittivity and Born charges with their ground state (12 atoms, 100 k-points, further k-points of its own for the field's response): 11 s on 16 vCPUs (AMD EPYC).", "phonopy, phonon spectrum and thermal properties from given force constants (12 atoms): 3 s on 4 vCPUs (AMD EPYC).", "phonopy, phonon density of states from given force constants (12 atoms): 2 s on 4 vCPUs (AMD EPYC).", "Together these used 3.1 vCPU-hours."]}}